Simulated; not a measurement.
{"title": "The residual resistivity of TiSi2 (C54) with Pd on sites of Ti, 2.9 for each 100 of all its sites, which is 9% of its Ti sites", "composition, at.%": {"Ti": 30.5, "Si": 66.7, "Pd": 2.9}, "the perfect crystal": "TiSi2 (C54), Fddd (70)", "series": ["The residual resistivity of TiSi2 (C54) with Pd on sites of Ti", "The residual resistivity of TiSi2 (C54) with defects, about 3 for each 100 of all the crystal's sites", "The residual resistivity of silicides with Pd on sites of the other element, about 3 for each 100 of all the crystal's sites"], "method": "The Kubo–Greenwood formula, summed by our own script on the levels and velocities of plane-wave PAW DFT in VASP 6.6.1, in r²SCAN, PBEsol and LDA, all on structures that PBEsol relaxed at 400 eV on 2×2×2 k-points. Each method has one self-consistent run on each cell, on 8 other inequivalent k-points, at 400 eV, with a Gaussian smearing of 0.1 eV and the PBE PAW datasets Si, Ti_pv and Pd. These cells have no spin, since PBEsol, begun with parallel moments, had kept none over 0.15 μB by the end of its relaxation, though its iterations can lose weak ones. A periodic cell conducts perfectly by itself, so each one's conductivity, as a mean over directions, was summed with an added scattering rate η of 0.1 to 0.5 eV (a Lorentzian's half width), and fitted to 1/(ρ + aη) + cη. The result is the cells' mean ρ, and the extrapolation is our own. The atoms are at rest, so it leaves out phonons, as well as grain boundaries, surfaces, spin–orbit coupling and localisation beyond the cell.", "structures found by": "Three supercells of different shapes each had 70 Ti and 140 Si sites. In each, 6 random Ti atoms were replaced by Pd. Each cell was shaken and relaxed on the learned potential PET-MAD, and PBEsol then relaxed its atoms and its cell. The disorder is frozen in, and wasn't annealed. We didn't calculate whether the crystal would hold so much, or would hold it in this form, so a real film may instead have other defects, clusters or a second phase.", "our tests": "We compared about 680 of our results with about 3 defects for each 100 sites, in PBEsol, with the dilute limit by another method and program, which they needn't match exactly. In hosts with ample carriers, about 530 defects with no spin gave a median of 0.99 times that limit, with four fifths between 0.78 and 1.22 times, and all between 0.3 and 2.5. Another 70 weak scatterers, whose limit is under 5 µΩ·cm, gave 0.8 to 2.3 times, and 34 that were run with spin 0.2 to 1.9. In semimetals and other hosts with few carriers, 46 gave 0.1 to 3.3 times. That leaves out the cases that we call unresolved and ten whose guests lay in another place, and no larger amount was compared. The functionals share these errors, so their spread is no bound on them.", "lab check": "This method narrowly passed its lab check on crystals. r²SCAN (or PBEsol, for three with moments) was off by a factor of 1.32 on average, where our limit for passing is 1.35, against the measured residual resistivities of 21 crystals with 2 to 26% of vacancies or solutes. It gave 0.6 to 1.3 times the measured value, but 3.5 times for one nitride whose perfect crystal is unstable. It put in the right order all ten pairs that differ only in amount, and whose measured values differ by over 20%. None had interstitials or exchanged atoms, and none was of NiAl, TiN, Ru, Mo, Rh or Ir.", "results": {"r²SCAN": {"the residual resistivity, in µΩ·cm": 120, "the same from each cell alone, µΩ·cm": [128, 116, 117], "the same from η of 0.2 to 0.6 eV, µΩ·cm": 126, "the same for the perfect crystal, which should give zero, µΩ·cm": 1.1, "states at the Fermi level, per eV and atom": 0.32, "the perfect crystal's states there": 0.36}, "PBEsol": {"the residual resistivity, in µΩ·cm": 122, "the same from each cell alone, µΩ·cm": [130, 118, 117], "the same from η of 0.2 to 0.6 eV, µΩ·cm": 127, "the same for the perfect crystal, which should give zero, µΩ·cm": 1.4, "states at the Fermi level, per eV and atom": 0.35, "the perfect crystal's states there": 0.39}, "LDA": {"the residual resistivity, in µΩ·cm": 122, "the same from each cell alone, µΩ·cm": [132, 119, 117], "the same from η of 0.2 to 0.6 eV, µΩ·cm": 128, "the same for the perfect crystal, which should give zero, µΩ·cm": 1.4, "states at the Fermi level, per eV and atom": 0.35, "the perfect crystal's states there": 0.4}}, "the methods' range, as % of their mean": 2, "the resistivity over the number of defects for each 100 of all the sites, µΩ·cm": {"r²SCAN": 42, "PBEsol": 43, "LDA": 43}, "each element's rough share of the states at the Fermi level within the atoms' spheres, in r²SCAN, %": {"Ti": 75, "Si": 19, "Pd": 5}, "the relaxed cells, in PBEsol": {"density, g/cm³": 4.38, "the perfect crystal's density, g/cm³": 4.18, "swelling over the perfect crystal with as many sites, % by volume (unsure by 0.5 points or more)": 0.0, "the largest principal strain of any cell against the perfect crystal, at equal volumes, % (unsure by up to 2 points)": 0.5, "rms move of the atoms from their sites, Å": 0.05, "shortest and typical distance from an atom of the first element to the nearest of the second, Å": {"Pd–Pd": [3.2, 4.48], "Pd–Ti": [3.12, 3.16], "Pd–Si": [2.51, 2.54], "Ti–Ti": [3.13, 3.16], "Ti–Si": [2.48, 2.53], "Si–Si": [2.44, 2.5]}}, "the first cell": {"vectors, Å": [[-4.733, -12.271, 4.269], [4.738, 4.091, 12.813], [-11.84, 8.184, 4.269]], "atoms, Å": [["Si", -15.38, -3.33, 10.68], ["Si", -3.55, -8.91, 6.41], ["Si", -14.2, -2.79, 12.81], ["Si", -2.37, -5.39, 8.54], ["Si", -3.48, -3.44, 6.44], ["Si", -3.49, -0.68, 6.39], ["Si", -2.37, -2.76, 8.56], ["Si", -2.37, 2.75, 8.54], ["Si", -1.18, 0.72, 6.41], ["Si", -1.19, 3.36, 6.41], ["Si", 0.0, 1.34, 8.54], ["Si", -4.72, -5.45, 12.83], ["Si", -3.6, -7.54, 10.65], ["Si", -3.61, -4.73, 10.71], ["Si", -2.37, -6.89, 12.83], ["Si", -2.36, -1.33, 12.81], ["Si", -1.19, -3.27, 10.68], ["Si", -1.19, -0.69, 10.67], ["Si", 0.01, -2.78, 12.8], ["Si", 0.0, 2.81, 12.79], ["Si", 1.18, 0.74, 10.66], ["Si", 1.19, 3.38, 10.68], ["Si", 2.38, 1.28, 12.79], ["Si", -2.37, -5.41, 17.09], ["Si", -1.16, -7.47, 14.94], ["Si", -1.18, -4.8, 14.96], ["Si", -4.8, -10.86, 4.24], ["Si", -4.74, -5.36, 4.27], ["Si", 1.19, -3.38, 14.94], ["Si", 1.18, -0.81, 14.94], ["Si", -2.37, -6.83, 4.27], ["Si", -2.38, -1.32, 4.26], ["Si", -1.12, -3.44, 2.16], ["Si", -1.11, -0.63, 2.11], ["Si", -11.84, 5.46, 8.56], ["Si", -4.72, -9.53, 8.54], ["Si", -5.93, 0.84, 6.41], ["Si", -5.92, 3.4, 6.41], ["Si", -4.74, 1.31, 8.54], ["Si", -9.47, -5.45, 12.82], ["Si", -3.55, 4.79, 6.41], ["Si", -8.28, -4.8, 10.68], ["Si", -2.36, 5.42, 8.54], ["Si", -7.04, -1.39, 12.79], ["Si", -5.92, -3.37, 10.69], ["Si", -5.94, -0.71, 10.67], ["Si", -4.73, -2.77, 12.83], ["Si", -4.73, 2.77, 12.8], ["Si", -3.55, 0.7, 10.68], ["Si", -3.55, 3.39, 10.67], ["Si", -2.37, 1.36, 12.79], ["Si", -2.37, 6.85, 12.81], ["Si", -1.17, 4.81, 10.67], ["Si", -5.91, -4.8, 14.96], ["Si", 0.0, 5.41, 12.81], ["Si", -4.72, -1.31, 17.08], ["Si", -3.55, -3.38, 14.95], ["Si", -3.55, -0.71, 14.94], ["Si", -2.35, -2.75, 17.08], ["Si", -7.1, -1.34, 4.26], ["Si", -1.26, 0.67, 14.9], ["Si", -1.25, 3.42, 14.96], ["Si", -4.73, -2.74, 4.27], ["Si", -4.73, 2.75, 4.27], ["Si", -3.56, 0.8, 2.13], ["Si", -8.29, -8.88, 6.41], ["Si", -2.37, 1.3, 4.27], ["Si", -7.11, -5.41, 8.55], ["Si", -5.91, -7.49, 6.4], ["Si", -5.91, -4.92, 6.4], ["Si", -4.72, -6.85, 8.53], ["Si", -4.73, -1.28, 8.56], ["Si", -8.28, 4.83, 6.41], ["Si", -8.28, 7.43, 6.45], ["Si", -7.11, 5.43, 8.55], ["Si", -11.88, -1.35, 12.83], ["Si", -10.65, -3.35, 10.71], ["Si", -10.65, -0.76, 10.66], ["Si", -9.45, -2.89, 12.83], ["Si", -9.48, 2.86, 12.79], ["Si", -8.3, 0.77, 10.66], ["Si", -8.29, 3.37, 10.66], ["Si", -7.04, 1.4, 12.83], ["Si", -7.1, 6.85, 12.81], ["Si", -5.92, 4.79, 10.68], ["Si", -5.91, 7.46, 10.69], ["Si", -4.74, 5.43, 12.81], ["Si", -9.47, -1.3, 17.09], ["Si", -8.28, -3.37, 14.95], ["Si", -8.29, -0.76, 14.95], ["Si", -7.1, -2.76, 17.08], ["Si", -7.11, 2.8, 17.03], ["Si", -5.93, 0.7, 14.94], ["Si", -5.91, 3.37, 14.93], ["Si", -4.74, 1.31, 17.06], ["Si", -9.48, 2.74, 4.25], ["Si", -3.56, 4.81, 14.93], ["Si", -3.56, 7.46, 14.94], ["Si", -7.11, 1.31, 4.27], ["Si", -11.79, -5.43, 8.54], ["Si", -10.66, -7.49, 6.41], ["Si", -10.66, -4.91, 6.4], ["Si", -9.47, -6.85, 8.55], ["Si", -9.46, -1.28, 8.54], ["Si", -8.29, -3.51, 6.41], ["Si", -8.27, -0.58, 6.38], ["Si", -7.12, -2.79, 8.57], ["Si", -7.11, 2.76, 8.54], ["Si", -13.02, 0.71, 10.65], ["Si", -1.17, -4.82, 6.39], ["Si", -11.94, 1.38, 12.76], ["Si", 0.0, -1.33, 8.53], ["Si", -10.66, 4.79, 10.67], ["Si", -10.67, 7.48, 10.68], ["Si", -9.49, 5.45, 12.81], ["Si", 2.37, 2.78, 8.55], ["Si", -8.28, 8.87, 10.69], ["Si", -13.02, -0.81, 14.96], ["Si", -7.1, 9.52, 12.82], ["Si", 0.01, -5.38, 12.84], ["Si", -10.55, 0.67, 14.98], ["Si", -10.6, 3.4, 14.92], ["Si", -9.48, 1.34, 17.07], ["Si", -9.46, 6.88, 17.08], ["Si", -8.29, 4.82, 14.95], ["Si", -8.29, 7.48, 14.95], ["Si", -7.11, 5.4, 17.08], ["Si", -7.18, 10.86, 17.11], ["Si", -5.92, 8.92, 14.95], ["Si", -10.65, -0.75, 19.23], ["Si", -9.47, 5.31, 4.28], ["Si", -14.19, -1.23, 8.55], ["Si", -8.39, 0.67, 19.16], ["Si", -13.08, -0.7, 6.41], ["Si", -11.71, -2.69, 8.59], ["Si", -11.84, 2.76, 8.53], ["Si", -10.66, 0.84, 6.39], ["Si", -10.65, 3.39, 6.4], ["Si", -9.46, 1.3, 8.52], ["Si", -9.48, 6.86, 8.55], ["Ti", -2.34, -8.2, 8.53], ["Ti", -1.18, 2.04, 10.67], ["Ti", -2.4, -0.01, 8.54], ["Ti", -3.54, -6.13, 14.96], ["Ti", 0.03, 4.1, 8.52], ["Ti", -1.18, -2.05, 14.94], ["Ti", -2.35, -4.07, 12.83], ["Ti", 0.02, -0.01, 12.8], ["Ti", -5.9, -10.24, 6.4], ["Ti", 2.38, 4.11, 12.81], ["Ti", -3.55, -6.13, 6.4], ["Ti", -4.72, -8.17, 4.28], ["Ti", -1.2, -2.06, 6.41], ["Ti", -2.4, -4.09, 4.28], ["Ti", 1.19, 2.03, 6.41], ["Ti", -0.01, -0.02, 4.26], ["Ti", -3.54, 6.12, 10.68], ["Ti", -4.74, 4.09, 8.54], ["Ti", -5.94, -2.02, 14.95], ["Ti", -7.1, -4.1, 12.82], ["Ti", -3.54, 2.05, 14.94], ["Ti", -4.74, 0.0, 12.81], ["Ti", -1.18, 6.14, 14.96], ["Ti", -2.35, 4.08, 12.81], ["Ti", -8.28, -6.16, 6.4], ["Ti", -4.73, -4.08, 17.09], ["Ti", -7.1, -4.06, 4.26], ["Ti", -3.55, 2.04, 6.4], ["Ti", -4.74, 0.0, 4.27], ["Ti", -5.9, -6.13, 10.67], ["Ti", -7.1, -8.18, 8.54], ["Ti", -3.57, -2.04, 10.69], ["Ti", -4.72, -4.13, 8.56], ["Ti", -10.64, -2.06, 14.95], ["Ti", -11.84, -4.1, 12.82], ["Ti", -8.3, 2.06, 14.93], ["Ti", -5.92, 6.12, 14.94], ["Ti", -7.11, 4.1, 12.81], ["Ti", -8.29, -2.05, 19.23], ["Ti", -4.74, 8.21, 12.82], ["Ti", -7.1, -0.02, 17.07], ["Ti", -8.28, 2.08, 6.39], ["Ti", -4.73, 4.08, 17.07], ["Ti", -5.94, 6.16, 6.4], ["Ti", -7.11, 4.08, 4.27], ["Ti", -8.3, -2.06, 10.68], ["Ti", -9.46, -4.08, 8.55], ["Ti", -5.95, 2.03, 10.68], ["Ti", -7.13, -0.01, 8.53], ["Ti", 1.18, -2.01, 10.68], ["Ti", -0.01, -4.08, 8.55], ["Ti", -8.26, 10.27, 14.95], ["Ti", -9.47, 8.18, 12.81], ["Ti", -10.64, 2.06, 19.22], ["Ti", -11.83, -0.01, 17.09], ["Ti", -13.02, 2.05, 6.4], ["Ti", -9.47, 4.04, 17.07], ["Ti", -10.66, 6.13, 6.41], ["Ti", -7.12, 8.19, 17.09], ["Ti", -12.99, -2.01, 10.7], ["Ti", -10.66, 2.05, 10.65], ["Ti", -11.82, 0.02, 8.51], ["Ti", -8.29, 6.14, 10.68], ["Ti", -9.48, 4.1, 8.54], ["Pd", -1.16, -6.15, 10.71], ["Pd", -3.55, -2.06, 2.09], ["Pd", -5.93, -2.07, 6.46], ["Pd", -9.49, 0.02, 12.79], ["Pd", -10.74, -2.08, 6.36], ["Pd", -14.12, -4.04, 8.57]]}, "run_times": ["relaxations with the learned potential PET-MAD, and not DFT, 4 runs (210 atoms): 28 to 33 s each on 4 vCPUs (Intel Xeon).", "PBEsol test for moments, in VASP, 3 runs (210 atoms): 1,419 to 2,528 s each on 32 vCPUs (AMD EPYC, Intel Xeon).", "PBEsol relaxation, in VASP, 4 runs (210 atoms): 601 to 2,370 s each on 32 vCPUs (AMD EPYC, Intel Xeon).", "r²SCAN single point with optical matrix elements, in VASP, 6 runs (210 atoms): 1,832 to 4,183 s each on 32 vCPUs (AMD EPYC, Intel Xeon).", "PBEsol single point with optical matrix elements, in VASP, 6 runs (210 atoms): 1,251 to 2,680 s each on 32 vCPUs (AMD EPYC, Intel Xeon).", "LDA single point with optical matrix elements, in VASP, 6 runs (210 atoms): 875 to 2,525 s each on 32 vCPUs (AMD EPYC, Intel Xeon)."]}